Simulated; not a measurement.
{"formula": "Rb2Pb2Si2O7", "space_group": "P-3m1", "property": "electric field gradients and quadrupole couplings", "method": {"name": "r²SCAN", "program": "dft", "known_error": "In our tests on 74 crystals, 83 quadrupole couplings of various elements lay typically 10% from the measured ones, and within 25% four times in five, though small ones can be far off."}, "notes": ["The gradients are for atoms at rest. Vzz is the tensor's principal value of largest size. A coupling is the size of eQVzz/h, for the isotope's tabulated quadrupole moment Q (Stone, IAEA, INDC(NDS)-0833, 2021). A site's number counts its element's sites in the structure's order.", "Spin–orbit coupling is left out, which can move the gradients at and beside Pb. In our tests it moved some heavy elements' by next to nothing, and Bi's in Bi₂Se₃ by over half.", "We haven't compared a gradient at Pb with measurement, so the known error doesn't cover it.", "The remaining notes are on the crystal's structure and ground state.", "The gap in r²SCAN is typically 20 to 30% too narrow, by our tests."], "structure": {"cell": {"a": 5.717, "c": 7.907}, "sites": [["Rb", "2d", "1/3", "2/3", 0.4127], ["Pb", "2d", "1/3", "2/3", 0.8923], ["Si", "2c", 0, 0, 0.2097], ["O", "1a", 0, 0, 0], ["O", "6i", 0.1559, 0.8441, 0.7256]], "relaxed_in": "r²SCAN", "starting_structure": "a calculated one, made by putting other elements into a structure from the Materials Project or the Crystallography Open Database and relaxing it with the learned potential PET-OMat"}, "values": {"sites": {"Rb": {"Vzz_1e21_V_per_m2": 1.84, "asymmetry": 0.0, "Vzz_axis": "along c", "isotope": "87Rb", "quadrupole_coupling_size_MHz": 5.94, "highest_NQR_line_MHz": 2.97}, "Pb": {"Vzz_1e21_V_per_m2": -34.8, "asymmetry": 0.0}, "Si": {"Vzz_1e21_V_per_m2": 3.27, "asymmetry": 0.0}, "O1": {"Vzz_1e21_V_per_m2": 9.05, "asymmetry": 0.0, "isotope": "17O", "quadrupole_coupling_size_MHz": 5.6, "highest_NQR_line_MHz": 1.68}, "O2": {"Vzz_1e21_V_per_m2": 6.05, "asymmetry": 0.5, "isotope": "17O", "quadrupole_coupling_size_MHz": 3.74, "highest_NQR_line_MHz": 1.08}}}, "ground_state": {"method": "r²SCAN", "program": "dft", "energy_above_hull_meV_per_atom": 0, "magnetic_order": "none"}, "run_times": {"this_property": ["r²SCAN single point with electric field gradients (13 atoms, 240 k-points): 7 s on 4 vCPUs (AMD EPYC)."]}}